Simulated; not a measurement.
{"formula": "SrCoO3", "space_group": "R-3m", "property": "band gap", "method": {"name": "HSE06, without phonons or spin–orbit coupling", "program": "dft", "known_error": "In our tests HSE06 left no gap in two magnets that are measured to have one of about 1 eV or more."}, "notes": ["The calculation keeps the crystal's symmetry, so it could miss a gap that needs orbitals or charges to order, or atoms to pair.", "The remaining notes are on the crystal's structure and ground state.", "A real form can lie above another if it is made at high pressure or temperature. DFT can also misrank two forms, as r²SCAN puts rutile above anatase, and hcp Co above bcc.", "r²SCAN+U can choose the wrong magnetic order, or give one to a crystal that really has none.", "With a U, an order of the d orbitals can distort a crystal far more than it really does."], "caution": "The crystal's structure or ground state is in some doubt; see the notes after the results.", "values": {"band_gap_eV": 0.0, "sizes_of_the_largest_moments_within_atomic_spheres_μB": {"Co": 2.62}}, "measured": ["Measured on SrCoO3 (cubic perovskite, Pm-3m): ordered moment 2.5 μB (single crystal, for Co, high-pressure synthesis).", "Measured on SrCoO3 (cubic perovskite, Pm-3m): ordered moment 2.1 μB (polycrystal, for Co, electrochemical synthesis)."], "structure": {"cell": {"a": 5.436, "c": 6.576}, "sites": [["Sr", "3a", 0, 0, 0], ["Co", "3b", 0, 0, 0.5], ["O", "9e", 0.5, 0, 0]], "relaxed_in": "r²SCAN+U (U = 2.3 eV on Co)", "starting_structure": "a measured one from the Crystallography Open Database"}, "ground_state": {"method": "r²SCAN+U", "program": "dft", "energy_above_hull_meV_per_atom": 86, "band_gap_eV": 0.0, "magnetic_order": "ferromagnetic", "kind_of_order_is_decided_in_this_method": false}, "notes_on_the_results": {"notes": ["It isn't counted as a half-metal in HSE06: the minority spin has a gap of 0.25 eV, but the Fermi level lies at or beyond its upper edge.", "The remaining notes are on the crystal's structure and ground state.", "The crystal's structure is within 0.1 Å of space group Pm-3m.", "The crystal's relaxation began in space group Pm-3m with 5 atoms in the primitive cell, and didn't keep that symmetry.", "One compound that might be among its lowest competing phases, Sr₅Co₄O₁₂ (from the Materials Project, space group P-3c1, with 126 atoms in its primitive cell), went uncalculated, so the energy above the hull may be too low.", "Another structure of this formula, one built by analogy with a form of BaSr₃Co₄O₁₂, in space group Pnma, lies 83 meV per atom below the crystal.", "The magnetic order is undecided, since the lowest states are too close to rank with confidence.", "The Co ions lie on a symmetry axis and, by a rough count from the net moment, may have their d level partly filled, and no run started from a Jahn–Teller distortion that alternates from ion to ion. So r²SCAN+U could have missed a gap that needs such a distortion, or an order of the orbitals or charges.", "The crystal comes out as a metal with its U, which suits insulators: a U favours moments, and an order of charges or orbitals that would open a gap can be missed."]}, "run_times": {"this_property": ["HSE06 single point with band energies, 2 runs (5 atoms, 256 k-points, bands at 6 k-points, spin-polarised): 45 s to 1.9 min each on 16 vCPUs (AMD EPYC).", "PBEsol+U single point, 7 runs (5 atoms, 54 k-points, spin-polarised): 3 to 7 s each on 4 vCPUs (AMD EPYC), summing to 34 s.", "PBEsol+U search for the lowest filling of the orbitals (5 atoms, 54 k-points, spin-polarised, light settings): 36 s on 4 vCPUs (AMD EPYC).", "Together these used 47 vCPU-minutes."]}}